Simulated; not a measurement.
{"formula": "Ca3Pd3Au", "space_group": "Cmcm", "property": "orbital make-up of the electronic states", "method": {"name": "r²SCAN, with Löwdin's projections of the states", "program": "our DFT code", "known_error": "In our tests on 61 crystals, our DFT code and VASP agreed within 0.05 eV on a centre and 1 point on a share nine times in ten, but another choice of orbitals often changes a share by 10 to 60% of itself, and typically moves a centre by 0.1 eV, or by 0.3 for an early metal's d and 0.7 for a metal's p."}, "notes": ["Our DFT code projects the states on free atoms' orbitals, made orthogonal by Löwdin's method, and our own script averages over energy, so counts and shares are approximate.", "A shell's centre is the mean energy of the middle 80% of its filled states, over all its element's atoms, and its marks are the means around their 10% and 90% points. Its count includes its share of the bonds, so a formally empty shell has one too.", "Energies are from the Fermi level, and states are counted down to −12 eV. A shell may have gaps between its marks, so its centre is a mean and needn't be a level. Weight in a distant band can pull a mark far out, and the centre too.", "Densities of states are of both spins, and are converged to about 5%, except beside narrow peaks and in dips. Those at the Fermi level are averaged over about 0.1 eV, so beside a steep edge they take in its tail.", "The empty d shell of Ca is projected on for the shares, and not for the counts.", "The d shell of Ca is wide enough to take in part of the neighbours' states, so its weight at the Fermi level can be too high.", "These states are calculated without spin–orbit coupling, which would split Au 5d."], "caution": "Some of these results are doubtful; see the notes after them.", "structure": {"cell": {"a": 4.331, "b": 10.283, "c": 13.991}, "sites": [["Ca", "4c", 0, 0.0232, 0.25], ["Ca", "8f", 0, 0.3027, 0.0996], ["Pd", "4c", 0, 0.7394, 0.25], ["Pd", "8f", 0, 0.4079, 0.5949], ["Au", "4a", 0, 0, 0]], "relaxed_in": "r²SCAN", "starting_structure": "a calculated one from the Alexandria database"}, "values": {"filled_shells": {"Pd 4d": {"electrons_per_atom": 9.6, "centre_eV": -2.75, "lower_mark_eV": -4.0, "upper_mark_eV": -1.6}, "Au 5d": {"electrons_per_atom": 9.8, "centre_eV": -4.47, "lower_mark_eV": -5.2, "upper_mark_eV": -2.4}}, "states_at_the_fermi_level_per_eV_per_atom": 0.36, "mean_states_per_eV_per_atom_in_ranges_from_the_fermi_level": {"−1.5 to 0 eV": 0.46, "−0.3 to 0 eV": 0.39, "0 to 0.3 eV": 0.35, "0 to 1.5 eV": 0.46}, "shares_at_the_fermi_level_percent": {"Ca 3d": 31, "Pd 4d": 16, "Au 5d": 3, "the rest": 49}, "states_at_the_fermi_level_per_eV_per_atom_of_its_element": {"Ca 3d": 0.26, "Pd 4d": 0.14, "Au 5d": 0.079}}, "ground_state": {"method": "r²SCAN", "program": "our DFT code", "energy_above_hull_meV_per_atom": 44, "magnetic_order": "none"}, "notes_on_the_results": {"notes": ["Within 1.5 eV of the Fermi level the density of states, per eV and atom and averaged over about 0.1 eV, is highest (1.21) at −1.45 eV. Within 1.5 eV of the Fermi level it is lowest (0.26) at −1.00 eV.", "The rest of the states lies in shells that aren't named, such as most elements' outer s, or in no orbital, as between the atoms. At the Fermi level it is so large that the named shells are a poor description. Most metals' empty p shells aren't projected on, so their neighbours' counts and shares take in part of that weight."]}, "run_times": {"this_property": ["Our DFT code, r²SCAN single point with density of states, 2 runs (14 atoms, 243 k-points, 1,445-point k-mesh for the density of states): 70 to 96 s each on 16 vCPUs (Intel Xeon).", "Of these, the runs added for the analysis of the shells (methods run: r²SCAN) used 19 vCPU-minutes.", "Of these, the runs added for the analysis of the Fermi level (methods run: r²SCAN) used 26 vCPU-minutes.", "A calculation may also rest on runs that weren't added for it."]}}